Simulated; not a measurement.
{"formula": "GaAl3N4", "space_group": "P-43m", "property": "surface energy and band edges", "of": {"face": "(2 1 0)", "terminations": ["Ga (out of GaAl), with half a plane of N at 0.50 Å and 2 Al at 0.98 Å beneath it as cut", "half a plane of N, with Al (out of GaAl) at 0.46 Å, 2 N at 0.94 Å and 2 Al at 1.44 Å beneath it as cut"]}, "method": {"name": "r²SCAN on a slab", "program": "dft"}, "notes": ["The cut isn't flat, but goes round some atoms.", "The cut breaks 11.5 Al–N (1.89 Å) and 6.9 Ga–N (1.95 Å) bonds per nm², for the two new faces together.", "The slab's two sides differ, so its energy and stress are their means, and any pair of numbers is in the order of the terminations.", "The slab is bare and stoichiometric. A learned potential (PET-OMat) chose its cut.", "The remaining notes are on the crystal's structure and ground state.", "The gap in r²SCAN is typically 20 to 30% too narrow, by our tests."], "caution": "Some of these results are doubtful; see the notes after them.", "values": {"mean_surface_energy_J_per_m2": null, "ionisation_energy_eV": null, "electron_affinity_eV": null}, "structure": {"cell": {"a": 4.401}, "sites": [["Ga", "1a", 0, 0, 0], ["Al", "3c", 0, 0.5, 0.5], ["N", "4e", 0.2555, 0.2555, 0.2555]], "relaxed_in": "r²SCAN", "starting_structure": "a calculated one from the Open Quantum Materials Database", "slab": {"atoms": 72, "thickness_A": 17.7, "surface_cell": {"a": 4.4, "b": 9.84, "gamma": 90.0}}}, "ground_state": {"method": "r²SCAN", "program": "dft", "energy_above_hull_meV_per_atom": 20, "magnetic_order": "none"}, "notes_on_the_results": {"notes": ["As cut, the slab has an electric field inside, from a polar cut or from charge that passes between its sides, and it wasn't relaxed. Another termination of this face needn't have one. Such a field tilts a slab's levels, and makes its energy depend on its thickness. So its figures are unreliable, and none is given as a value.", "The remaining notes are on the crystal's structure and ground state.", "Another structure of this formula, one from Alexandria in space group Pmn2_1, lies 18 meV per atom below the crystal."], "on_the_method": {"known_error": "None applies, since it gives no value."}}, "run_times": {"this_property": ["The learned potential PET-OMat, first guess at the structure, which DFT may not use (8 atoms): 12 s on 4 vCPUs (AMD EPYC).", "The learned potential PET-OMat, screening and relaxations of candidate slabs, 4 runs (at most 128 atoms): from 37 s (1 face) to 3.0 min (9 faces) on 16 vCPUs (Intel Xeon), summing to 7.7 min.", "r²SCAN single point, 15 runs (cell with vacuum): from 13 s (48 atoms, 6 k-points) to 3.3 min (88 atoms, 81 k-points) on 16 vCPUs (AMD EPYC), summing to 17 min.", "r²SCAN single point, 9 runs: from 5 s (8 atoms, 160 k-points) to 71 s (8 atoms, 3,645 k-points) on 4 vCPUs (AMD EPYC), summing to 4.0 min.", "r²SCAN relaxation in a fixed cell, 4 runs (cell with vacuum): from 13 s (32 atoms, 12 k-points, 5 steps) to 29 s (48 atoms, 8 k-points, 5 steps) on 16 vCPUs (AMD EPYC), summing to 91 s.", "r²SCAN single point with band energies, 2 runs (bands at 26 k-points, cell with vacuum): 41 s (48 atoms, 20 k-points) and 64 s (72 atoms, 15 k-points) on 16 vCPUs (AMD EPYC).", "r²SCAN single point with band energies, 2 runs (8 atoms, bands at 1 k-point): 4 s (54 k-points) and 5 s (5×5×5 k-mesh) on 4 vCPUs (AMD EPYC).", "HSE06 single point with band energies (8 atoms, 54 k-points, bands at 1 k-point): 7 s on 16 vCPUs (AMD EPYC).", "HSE06 single point, 2 runs (6 k-points, cell with vacuum): 82 s (32 atoms) and 6.8 min (48 atoms) on 16 vCPUs (AMD EPYC).", "Together these used 9.9 vCPU-hours.", "These runs were for 6 cuts of its faces together."]}}